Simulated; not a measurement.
{"formula": "Ba2Ag2F7", "space_group": "C2/m", "property": "band gap and magnetic moments under pressure", "method": {"name": "r²SCAN, from cells of slightly less and more volume with the shape and atoms relaxed, at 0 K", "program": "dft", "known_error": "In our tests of r²SCAN on nine mostly stiff crystals without moments, the gap's dE/d ln V was on average 1.0 eV from the measured one and its dE/dP 7 meV per GPa, though a soft crystal's error per GPa can be many times that, and those tests say nothing of a magnet's slopes."}, "notes": ["The remaining notes are on the crystal's structure and ground state.", "r²SCAN can choose the wrong magnetic order, or give one to a crystal that really has none."], "caution": "Some of these results are doubtful; see the notes after them.", "values": {"gap_slope_with_pressure_meV_per_GPa": -20.6, "gap_slope_with_log_volume_eV": 0.79, "least_direct_gap_slope_with_log_volume_eV": 0.84, "log_moment_slope_with_log_volume": 0.12, "hydrostatic_bulk_modulus_GPa": 38.5}, "structure": {"cell": {"a": 8.123, "b": 8.513, "c": 5.497, "beta": 97.59}, "sites": [["Ag", "4g", 0, 0.2642, 0], ["Ba", "4i", 0.2408, 0, 0.4201], ["F", "2a", 0, 0, 0], ["F", "4i", 0.4817, 0, 0.7593], ["F", "8j", 0.1722, 0.2224, 0.7292]], "relaxed_in": "r²SCAN", "starting_structure": "a calculated one from the Alexandria database"}, "ground_state": {"method": "r²SCAN", "program": "dft", "energy_above_hull_meV_per_atom": 106, "band_gap_eV": 0.48, "magnetic_order": "ferromagnetic", "kind_of_order_is_decided_in_this_method": false}, "notes_on_the_results": {"notes": ["With 2% less and more volume (steps of 0.02 in ln V), and the shape and atoms relaxed, in the same magnetic order, the pressure changes by +0.83 and −0.71 GPa, which is a bulk modulus of 38.5 GPa. Each 1% of volume changes a by 0.82%, b by 0.19% and c by −0.09%, and the angles too.", "The r²SCAN gap changes by −14 meV when squeezed and by +17 meV when stretched, so dE/d ln V is 0.79 eV and dE/dP is −20.6 meV per GPa.", "The least direct gap changes by −16 meV when squeezed and by +18 meV when stretched, so its dE/d ln V is 0.84 eV and its dE/dP is −21.8 meV per GPa.", "The integral of the spin density's size, which is 0.10 μB per atom, changes by −0.24% when squeezed and by +0.24% when stretched, so d ln m/d ln V is 0.12. The net moment doesn't change.", "A slope of under 1 eV in the volume is within the method's error, so even its sign is unsure.", "The remaining notes are on the crystal's structure and ground state.", "The magnetic order is undecided, since the lowest states are too close to rank with confidence.", "The gap depends on the order: in r²SCAN and on the same k-points, another state, with opposed spins and no net moment, has a gap that is 0.05 eV wider.", "Without a U, the gap in r²SCAN of a compound with moments on an open d shell can be several times too narrow."]}, "run_times": {"this_property": ["r²SCAN relaxation in a fixed cell, 7 runs (11 atoms, 240 k-points, spin-polarised): from 11 s (2 steps) to 27 s (4 steps) on 16 vCPUs (AMD EPYC), summing to 2.3 min.", "r²SCAN single point with band energies, 3 runs (11 atoms, 240 k-points, spin-polarised): from 12 s (bands at 59 k-points) to 25 s (bands at 52 k-points) on 16 vCPUs, summing to 50 s.", "Together these used 50 vCPU-minutes."]}}